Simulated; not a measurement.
{"formula": "AlCr2Se4", "space_group": "Fd-3m", "property": "surface energy and work function", "of": {"face": "(1 0 0)", "terminations": ["Cr2Se4, with Al at 1.33 Å beneath it as cut", "Al, with Cr2Se4 at 1.33 Å beneath it as cut"]}, "method": {"name": "r²SCAN on a slab", "program": "dft", "known_error": "In our r²SCAN tests on four faces of Fe and Ni, work functions were 0.25 to 1.0 eV too low, and Fe's mean surface energy matched measurement; other magnets' are untested."}, "notes": ["The slab was started in the crystal's magnetic order, and no other was tried at the face.", "The surface stress is rough: in our test on one face of a metal, it went from 0.8 to 1.9 N/m with the mesh and the thickness.", "The moments are sizes, for each element's outermost atoms, however deep those lie. Each is within a sphere whose radius is about 0.4 of its atom's shortest bond, so a change in that bond at the face changes the value by that alone.", "The cut breaks 7.1 Cr–Se (2.58 Å) and 3.5 Al–Se (2.43 Å) bonds per nm², for the two new faces together.", "The slab's two sides differ, so its energy and stress are their means, and any pair of numbers is in the order of the terminations.", "The slab is bare and stoichiometric. A learned potential (PET-OMat) chose its cut and starting positions, from which r²SCAN relaxed it, with its middle held. A reconstruction may have been missed, and no other thickness was tried.", "The remaining notes are on the crystal's structure and ground state.", "Without a U, r²SCAN can turn an insulating sulfide or selenide with moments into a metal, as r²SCAN did GaV₄S₈ in our tests, though most such metals had no gap in HSE06 either.", "r²SCAN can give a metal moments that are too large, or that the real one lacks, and can choose the wrong order."], "values": {"mean_surface_energy_J_per_m2": 0.62, "work_function_eV": [4.99, 4.67], "mean_tensile_surface_stress_averaged_over_directions_N_per_m": 1.7, "outer_atoms_move_out_from_slab_middle_A": [{"Se": {"least": -0.07, "greatest": 0.07}, "Cr": -0.15}, {"Al": 0.21}], "moment_within_spheres_of_topmost_atoms_μB": [{"Cr": 3.04}, {"Cr": 3.31}], "their_moment_within_spheres_in_the_crystal_μB": [{"Cr": 3.28}, {"Cr": 3.28}]}, "structure": {"origin_choice": 2, "cell": {"a": 10.616}, "sites": [["Al", "8a", 0.125, 0.125, 0.125], ["Cr", "16d", 0.5, 0.5, 0.5], ["Se", "32e", 0.257, 0.257, 0.257]], "relaxed_in": "r²SCAN", "starting_structure": "a calculated one from the Alexandria database", "slab": {"atoms": 28, "thickness_A": 10.6, "surface_cell": {"a": 7.51, "b": 7.51, "gamma": 90.0}}}, "ground_state": {"method": "r²SCAN", "program": "dft", "energy_above_hull_meV_per_atom": 32, "magnetic_order": "ferromagnetic"}, "notes_on_the_results": {"notes": ["Another cut of this face gives 0.61 J/m², as the mean of its two sides."]}, "run_times": {"this_property": ["The learned potential PET-OMat, first guess at the structure, which DFT may not use (14 atoms): 9 s on 4 vCPUs (AMD EPYC).", "The learned potential PET-OMat, screening and relaxations of candidate slabs, 4 runs: from 1.8 min (at most 103 atoms, 1 face) to 2.6 min (at most 96 atoms, 7 faces) on 16 vCPUs, summing to 8.0 min.", "r²SCAN relaxation in a fixed cell, 5 runs (spin-polarised, cell with vacuum): from 71 s (28 atoms, 25 k-points, 5 steps) to 4.2 min (56 atoms, 15 k-points, 6 steps) on 16 vCPUs, summing to 11 min.", "r²SCAN single point, 10 runs (spin-polarised): from 43 s (14 atoms, 864 k-points) to 2.9 min (28 atoms, 440 k-points) on 16 vCPUs, summing to 18 min.", "Together these used 10 vCPU-hours.", "These runs were for 5 cuts of its faces together."]}}